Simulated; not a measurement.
{"formula": "RbAg3S2", "space_group": "C2/m", "property": "point defect", "of": {"defect": "P on S's site", "site": ["S", "4i", 0.1967, 0, 0.704]}, "method": {"name": "r²SCAN supercell at one k-point, searched from several starting structures in PBEsol, corrected for its size, and set against HSE06's band edges", "program": "VASP 6.6.1, with our DFT code for the band edges and the permittivity, and pydefect 0.10.1 for the correction", "known_error": "Twenty-four acceptors' levels were 0.26 eV from measured ones on average, and mostly too deep; formation energies were 0.5 eV off for Schottky and Frenkel pairs, nearly all in halides, and a like calculation of neutral oxygen vacancies was 0.8 eV off."}, "notes": ["Charges from +1 to −1 were calculated, in a supercell of 48 atoms whose images lie 9.8 Å apart. There, at one mean-value k-point, away from Γ, VASP relaxed eleven defect structures with PBEsol, and then, with r²SCAN, the best at each charge that the defect held. A relaxation stops, often at its first step in the second functional, once it is predicted to gain under 4 meV more in the first or 8 meV in the second, and that gain is counted. One that runs out of steps may have up to 50 meV left. The size correction (after Kumagai and Oba) uses a static permittivity of 10.2 to 16.2 by axis. Of two sites it is on the one that is lowest at a charge of −1, by 0.37 eV in PBEsol. Its other charges were started only there, and on another site its levels may differ.", "Only the nearest neighbours are listed, so longer bonds may be left out.", "The remaining notes are on the crystal's structure and ground state.", "r²SCAN puts Cu's and Ag's filled d levels too high, so such a compound's gap is typically 0.6 to 1.1 eV too narrow, and can close."], "caution": "Some of these results are doubtful; see the notes after them.", "values": {"stable_charges": null, "transition_levels": null, "formation_energy_with_fermi_level_at_valence_band_top_eV": null, "formation_energy_with_fermi_level_in_mid_gap_eV": null}, "structure": {"cell": {"a": 16.073, "b": 4.298, "c": 8.858, "beta": 114.34}, "sites": [["Rb", "4i", 0.1329, 0, 0.0414], ["Ag", "4i", 0.0604, 0, 0.4054], ["Ag", "4i", 0.3111, 0, 0.5865], ["Ag", "4i", 0.4025, 0, 0.3493], ["S", "4i", 0.1967, 0, 0.704], ["S", "4i", 0.4805, 0, 0.773]], "relaxed_in": "r²SCAN", "starting_structure": "a calculated one from the Materials Project"}, "ground_state": {"method": "r²SCAN", "program": "our DFT code", "energy_above_hull_meV_per_atom": 9, "magnetic_order": "none"}, "notes_on_the_results": {"notes": ["The band edges are HSE06's, by our DFT code, 1.1 eV apart. Aligned by the mean electrostatic potential, HSE06's valence-band top lies 0.45 eV below r²SCAN's, and its conduction-band bottom 0.13 eV above r²SCAN's, whose gap is 0.57 eV with the supercell's settings. Unless it is said below, a deep level stays put while those edges move, so its depth changes by that edge's shift.", "The defect's levels aren't settled, since at a charge of +1 the whole cell rearranged. Started from the same rearrangement, the perfect supercell gains nothing that matters in PBEsol, so the rearrangement is the defect's own, and reaches too far for this cell.", "The study goes on without counting those runs of the defect, so none of the numbers below is settled. As the Fermi level rises through the gap, the defect's charge goes from 0 to −1. (0/−1) lies 0.14 eV above the valence-band top and 1.00 eV below the conduction-band bottom. At a charge of 0 the hole has a wide orbital made of the band's own states, so that hole's energy is counted from the valence-band top, and moves with it from r²SCAN to HSE06.", "At a charge of −1, it has 6 Ag at 2.41 to 2.78 Å and 2 Rb at 3.59 to 3.65 Å, where S had 6 Ag at 2.46 to 3.32 Å and 2 Rb at 3.48 Å. At a charge of 0, with one unpaired electron and 47% of the atoms' spin on one P, three S and two Ag, it has 6 Ag at 2.41 to 2.84 Å and 2 Rb at 3.65 Å, where S had 6 Ag at 2.46 to 3.32 Å and 2 Rb at 3.48 Å.", "Formation energy, not settled: 2.54 eV with the Fermi level in mid-gap (2.97 eV at the valence-band top and 1.97 eV at the conduction-band bottom), under the conditions of growth that favour the defect most, with chemical potentials, counted from the elements at 0 K, of −1.67 eV for P and −0.60 eV for S, in equilibrium with elemental Ag, solid RbAgS from Alexandria, solid RbAg₅S₃ from the Materials Project and solid Rb₃PS₄ from the Materials Project. These energies put the crystal 9 meV per atom above its competing phases of other formulas, which is within the functional's error, so it is taken as level with them, which narrows the chemical potentials' range or fixes them.", "At a charge of +1 at least one starting structure didn't settle, or rearranged the whole cell, and is left out.", "These further numbers aren't settled. Another state at a charge of +1 isn't counted, since the whole cell rearranged. If it is counted, then by r²SCAN's own states, at +1, 0 and −1, (+1/−1) lies 0.25 eV above the valence-band top.", "The remaining notes are on the crystal's structure and ground state.", "Another structure of this formula, one from OQMD in space group P-3m1, lies 6 meV per atom below the crystal."]}, "run_times": {"this_property": ["Our DFT code, r²SCAN single point (12 atoms, 36 k-points): 8 s on 4 vCPUs (AMD EPYC).", "Our DFT code, HSE06 single point with band energies (12 atoms, 60 k-points, bands at 3 k-points): 2.3 min on 16 vCPUs (AMD EPYC).", "Our DFT code, r²SCAN single point with band energies (12 atoms, 80 k-points, bands at 4 k-points): 14 s on 4 vCPUs (AMD EPYC).", "Our DFT code, r²SCAN DFPT Γ-point phonons, permittivity and Born charges with their ground state (12 atoms, 144 k-points, 576-point k-mesh for the density and further k-points of its own for the field's response): 3.9 min on 16 vCPUs (AMD EPYC).", "pydefect, finite-size charge corrections, 12 runs: 2 s each on 4 vCPUs (AMD EPYC), summing to 24 s.", "Its runs, timed or not, include those on the perfect crystal, and any on an element, but not those behind its hull of competing phases."]}}